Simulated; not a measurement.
{"film": "amorphous In–Ga–Zn oxide (In:Ga:Zn = 1:3:6)", "defect": "an oxygen vacancy", "series": "Oxygen vacancies in amorphous In–Ga–Zn oxide (In:Ga:Zn = 1:3:6), from site to site", "method": "Plane-wave PAW DFT in our DFT code, at the one k-point (¼, ¼, ¼) and at the film's own fixed lattice. r²SCAN found the structures, with the middle of a smooth cutoff at 330 eV in the searches and then at 540 eV. HSE06, DD-PBE0 and HISS are single points at those structures, at 510 eV. DD-PBE0 has 1/ε∞ = 0.288 of exact exchange, by the film's calculated ε∞, and HISS is a double range-separated hybrid. An even number of electrons was relaxed without spin, and then tested for a lower magnetic state in r²SCAN, but in the hybrids only at saddles with a narrow gap. \"HSE06, relaxed\" is no single point, but has each structure converged again in HSE06. At each charge DFT relaxed starting structures about the site, and for a full shell that stayed there a learned potential proposed more. The lowest form at the site was taken, which needn't be the lowest in the cell. Where hops were searched, it then settled, step by step, into any lower minimum that it reaches with its electrons kept, either over less than 0.2 eV or, if that minimum is no hop away, by a way no higher than its lowest hop. Values are for the settled form unless they say otherwise. A vacancy lies at that O site of the perfect film which is left over when all O are matched to those by the least movement, so it can move while trapped electrons stay on some of the same metals. An ionised one often settles at another site, and its main level then includes that move. Annealing, which wasn't done, would let an ionised one find lower sites and the glass close up further about it, and so raise its levels. A formation energy has the Fermi level at the conduction edge, counts O from ½O₂ and H from ½H₂ at rest, and has Kumagai and Oba's correction for a charge's images. A level (q/q′) is the Fermi level at which those charges tie. Levels are counted from the same method's conduction edge in the perfect cell, with its atoms at rest, so a negative one is in the gap and a positive one in the band. That edge is at Γ, from a 2×2×2 mesh. Electrons that spread over more than a quarter of the atoms are the band's, and give no value. Atoms' shares and charges, lengths and harmonic wavenumbers are r²SCAN's. A free energy adds the ideal gas and three modes for each atom that comes or goes, and no other change in the film's vibrations or edges. To see whether the glass itself had relaxed, each full shell's form was undone, with any missing O put back in the best of up to 25 holes. A form one hop away wasn't, and may include such a gain. It's the end of one of the lowest few hops, and others may end lower. In, Ga and Zn count as bonded to O within 2.65, 2.35 and 2.5 Å, and to H within 2.45, 2.2 and 2.25. A bond to O is broken or made if it passes that by 0.15 Å on both sides. Coordinates are in Å from the O, the vacant site, the H or the middle of two H.", "film's_making": "The film is modelled by 8 cubic, periodic and stoichiometric cells of 154 atoms, with no surface and no hydrogen of their own. A learned potential cooled each from a melt, at 10 K/ps from 1,900 to 700 K, at no pressure. r²SCAN relaxed the cells to zero pressure, though a cube keeps a shear stress of about 1 GPa, and aged them: it put a vacancy (neutral, and +2) or a proton at each O, or a hydride beside each metal atom, relaxed, undid that and relaxed again, and kept any form that was over 0.04 eV lower with no O–O or metal–metal bond. A wider search can still find lower ones. A sputtered or ALD film isn't made so, and its structure may differ.", "known_errors": "At 34 sites r²SCAN's search was repeated with twice the effort and another seed. Of their 60 forms, 49 kept their energy within 0.05 eV. Seven came out lower, by up to 0.4 eV (about 30% of r²SCAN's gap), and four higher, by up to 0.75. Forms in five compositions were relaxed again in cells eight times as large, in r²SCAN at the lower cutoff and with no new search. Some bare vacancies then gave their electrons to the band, and fell by 0.4 to 1.5 eV (30% of r²SCAN's gap or more), so the small cell can hold forms that a film wouldn't. They were all three neutral ones whose filled level lay within 0.3 eV of the conduction edge, three of 13 from there to 0.7, and seven of nine at +1 within 0.6, but none of 13 deeper forms. With electrons kept at the defect, 39 levels moved by 0.05 eV (root mean square; 4% of that gap), and 81 formation energies by 0.06, but 20 others, in which more than five atoms move over 0.5 Å, by 0.18 (15%). At the same structures, 16 r²SCAN levels differed in VASP by 0.04 eV, and 40 formation energies by 0.07 (root mean squares; 3 and 5% of the gap). From each method's conduction edge, 29 levels lay on average 0.57 eV higher in r²SCAN than in the RPA with G₀W₀'s edge, and 0.40 higher in HSE06 (19 and 14% of G₀W₀'s gap). DD-PBE0's and HISS's differed from the RPA's by 2 and 5% of it (root mean squares), though their gaps are 17% wider. Where the ionised vacancy barely stays at its site, how far it settles depends on the search. ", "lab_check": "We found no measured thermodynamic level or formation energy of this defect in an amorphous film, so those and their trends with composition are unchecked. In crystalline ZnO, each method makes the vacancy deep, with no stable +1 charge, as is observed. Its filled level's depth there was 32% (1.0 eV) less than its absorption peak's energy in HSE06, which misses our bar of 0.8 eV, and 9 to 11% less in DD-PBE0 and HISS. With no bar set, 53 neutral vacancies' filled levels in amorphous InGaZnO₄ were compared with the mean optical depths of states in two sorts of transistor, which were put down to vacancies only by comparison with DFT. On average HSE06's were 17 and 31% too shallow, DD-PBE0's 36 and 13% too deep, and HISS's within 15%. HSE06's gap of amorphous InGaZnO₄ is 21% under measured ones, and DD-PBE0's and HISS's are 8 to 9% over.", "cell": {"atoms": "In7 Ga21 Zn42 O84", "side_Å": 12.43, "film's_density_g/cm³": 5.44}, "site": "cell 6, site 96 (In3Zn), an O that was chosen at random, apart from its cell's others", "that_O_in_the_perfect_film": {"its_metals_(and_how_many_O_each_has)": "In at 2.12 Å (5 O), Zn at 2.15 Å (5 O), In at 2.29 Å (6 O), In at 2.41 Å (6 O)", "Bader_charge_e": -1.3, "electron's_potential_energy_over_the_mean_at_O_eV": 0.44, "atoms_within_3.5_Å_xyz": "O 0.00 0.00 0.00; In 0.94 -1.11 1.55; Zn -2.12 0.28 0.27; In -0.28 0.50 -2.22; In 2.03 1.19 -0.52; O 0.39 2.51 -1.16; O -1.57 1.81 1.52; O -0.74 -2.40 1.42; O 1.82 0.10 -2.28; O 2.81 -0.25 0.88; In -0.91 -2.81 -0.63; O -0.92 -1.63 -2.45; O -2.37 0.77 -1.91; O -2.70 -1.63 -0.35; Zn -0.71 3.12 0.36"}, "cell's_gap_eV": {"r²SCAN": 1.45, "HSE06": 2.62, "DD-PBE0": 3.69, "HISS": 3.51, "HSE06, relaxed": 2.67}, "calculated_static_permittivity_in_the_correction": 11.7, "charges": [{"charge": "+2", "starting_structures": "26, of which 4 went to another place or bonding", "film's_change": {"furthest_move": "Zn by 1.23 Å", "move_over_0.5_Å": "3 Zn, 9 O and 1 Ga", "bonds_broken": "2 Ga–O and 8 Zn–O", "bonds_made": "1 Ga–O and 4 Zn–O"}, "atoms_within_3.5_Å_xyz": "O 0.13 1.64 -0.52; O -0.57 -1.48 1.17; Zn -2.15 -0.19 0.99; In -0.39 0.66 -2.30; In 1.31 -1.10 1.88; In 2.21 1.42 -0.49; O -0.60 -1.47 -2.30; O -1.57 1.67 1.71; In -0.79 -2.68 -0.60; O 2.81 -0.23 0.79; Zn -0.74 3.00 0.51; O -2.68 -1.71 -0.34; O 1.77 0.92 -2.55; O -2.51 0.84 -2.13", "formation_energy_eV": {"r²SCAN": 2.96, "HSE06": 3.18, "DD-PBE0": 4.08, "HISS": 3.93, "HSE06, relaxed": 3.22}, "of_which_the_images'_correction_in_r²SCAN_eV": 0.4, "a_lower_form_one_hop_away": {"hop": "the vacancy moves", "barrier_in_r²SCAN_eV": 0.48, "formation_energy_eV": {"r²SCAN": 2.82, "HSE06": 3.06, "DD-PBE0": 3.96, "HISS": 3.95, "HSE06, relaxed": 3.14}}}, {"charge": "+1", "starting_structures": "4, of which 2 gave electrons to the conduction band", "trapped_electrons": {"of_the_highest_filled_level": "In with 4 O has 22% (and gains 0.38 e), In with 5 O has 5% (and gains 0.08 e)", "closest_of_those_metals": "In–In at 3.45 Å, against 3.28 in the perfect film"}, "film's_change": {"furthest_move": "In by 0.64 Å", "move_over_0.5_Å": "1 In", "bonds_broken": "1 In–O", "bonds_made": "1 In–O"}, "trapped_electrons'_Kohn–Sham_level_eV": {"r²SCAN": -0.36, "HSE06": -0.85, "DD-PBE0": -1.73, "HISS": -1.23, "HSE06, relaxed": -0.93}, "formation_energy_eV": {"r²SCAN": 3.42, "HSE06": 3.46, "DD-PBE0": 3.99, "HISS": 4.25, "HSE06, relaxed": 3.48}, "of_which_the_images'_correction_in_r²SCAN_eV": 0.13}, {"charge": "0", "starting_structures": "37, of which 9 gave electrons to the conduction band", "trapped_electrons": {"of_the_highest_filled_level": "In with 4 O has 24% (and gains 0.76 e), In with 5 O has 6% (and gains 0.17 e)", "closest_of_those_metals": "In–In at 3.16 Å, against 3.28 in the perfect film"}, "film's_change": {"furthest_move": "In by 0.62 Å", "move_over_0.5_Å": "1 In", "bonds_broken": "1 In–O", "bonds_made": "1 In–O"}, "atoms_within_3.5_Å_xyz": "In 0.93 -0.96 1.54; Zn -2.40 0.32 0.22; In -0.30 0.64 -2.35; In 2.15 1.13 -0.49; O 0.39 2.40 -1.11; O -1.56 1.70 1.41; O 1.75 0.07 -2.23; O -0.74 -2.36 1.41; O -0.87 -1.54 -2.41; In -0.85 -2.82 -0.62; O -2.35 0.79 -1.88; O -2.68 -1.59 -0.33; O 3.01 -0.25 0.91; Zn -0.72 3.14 0.38", "trapped_electrons'_Kohn–Sham_level_eV": {"r²SCAN": -0.29, "HSE06": -0.79, "DD-PBE0": -1.66, "HISS": -1.14, "HSE06, relaxed": -0.91}, "formation_energy_eV": {"r²SCAN": 3.38, "HSE06": 3.14, "DD-PBE0": 3.24, "HISS": 3.62, "HSE06, relaxed": 3.14}}], "level_(+2/0)_from_the_conduction_edge_eV": {"r²SCAN": 0.21, "HSE06": -0.02, "DD-PBE0": -0.42, "HISS": -0.15, "HSE06, relaxed": -0.04}, "that_level_with_the_lower_forms_one_hop_away_eV": {"r²SCAN": 0.28, "HSE06": 0.04, "DD-PBE0": -0.36, "HISS": -0.16, "HSE06, relaxed": 0.0}, "stable_charge_at_the_conduction_edge,_before_any_hop": {"r²SCAN": "+2", "HSE06": "0", "DD-PBE0": "0", "HISS": "0", "HSE06, relaxed": "0"}, "those_methods_agree_on_it": false, "levels_with_every_charge_at_the_chosen_site_eV": {"(+2/+1)": {"r²SCAN": 0.46, "HSE06": 0.28, "DD-PBE0": -0.09, "HISS": 0.32, "HSE06, relaxed": 0.26}, "(+1/0)": {"r²SCAN": -0.04, "HSE06": -0.31, "DD-PBE0": -0.75, "HISS": -0.62, "HSE06, relaxed": -0.34}}, "correlation_energy_U_there,_the_second_electron's_level_less_the_first's_eV": {"r²SCAN": -0.49, "HSE06": -0.59, "DD-PBE0": -0.66, "HISS": -0.94, "HSE06, relaxed": -0.61}, "notes": ["At charge +2, the film doesn't go back once the defect is undone, but in r²SCAN stays 0.19 eV over where it began.", "At charge +1, in r²SCAN, the highest filled level lies over the conduction edge or within 0.6 eV of it, so in a larger cell the band may take its electrons.", "At charge 0, in r²SCAN, the highest filled level lies over the conduction edge or within 0.3 eV of it, so in a larger cell the band may take its electrons.", "In HSE06, the other charge is the stable one after that hop."], "note_on_the_runs": "A run of rough relaxations has up to four, with the time of all and the steps of the longest.", "run_times": ["rough r²SCAN relaxations of a search, in our DFT code, 36 runs (153 to 154 atoms): 48 to 576 s each on 8 vCPUs (AMD EPYC).", "relaxations with a learned potential, and not DFT, 2 runs (153 atoms): 9 s each on one shared H100.", "r²SCAN relaxation and single point, in our DFT code, 6 runs (153 to 154 atoms): 165 to 543 s each on 8 vCPUs (AMD EPYC).", "single points in HSE06, DD-PBE0, HISS, with the search for lower states, in our DFT code, 4 runs (153 to 154 atoms): 35 to 135 s each on one H200.", "HSE06 relaxation and single point, in our DFT code, 4 runs (153 to 154 atoms): 19 to 53 s each on one H200.", "rough r²SCAN relaxations of a search, in our DFT code (153 atoms): 124 s on 4 vCPUs (AMD EPYC).", "the molecule O₂ in each method, in our DFT code (2 atoms): 270 s on 8 vCPUs (AMD EPYC).", "r²SCAN force constants by finite differences, in our DFT code (154 atoms): 198 s on 8 vCPUs (AMD EPYC).", "single points in r²SCAN, HSE06, DD-PBE0, HISS, with the search for lower states, in our DFT code (154 atoms): 112 s on one H200.", "single points in HSE06, with the search for lower states, in our DFT code (154 atoms): 38 s on one H200."]}